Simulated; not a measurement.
{"formula": "CaMg2Al6O12", "space_group": "P-6", "property": "band gap under pressure", "method": {"name": "r²SCAN, from cells of slightly less and more volume with the shape and atoms relaxed, at 0 K", "program": "dft", "known_error": "In our tests of r²SCAN on nine mostly stiff crystals without moments, the gap's dE/d ln V was on average 1.0 eV from the measured one and its dE/dP 7 meV per GPa, though a soft crystal's error per GPa can be many times that."}, "notes": ["The remaining notes are on the crystal's structure and ground state.", "The gap in r²SCAN is typically 20 to 30% too narrow, by our tests."], "structure": {"cell": {"a": 8.752, "c": 2.8}, "sites": [["Ca", "1a", 0, 0, 0], ["Mg", "1c", "1/3", "2/3", 0], ["Mg", "1f", "2/3", "1/3", 0.5], ["Al", "3j", 0.0131, 0.3564, 0], ["Al", "3k", 0.3558, 0.3463, 0.5], ["O", "3j", 0.1088, 0.7982, 0], ["O", "3j", 0.5336, 0.4019, 0], ["O", "3k", 0.1297, 0.5303, 0.5], ["O", "3k", 0.2913, 0.1017, 0.5]], "relaxed_in": "r²SCAN", "starting_structure": "a calculated one from the Alexandria database"}, "values": {"gap_slope_with_pressure_meV_per_GPa": 17.2, "gap_slope_with_log_volume_eV": -3.73, "least_direct_gap_slope_with_log_volume_eV": -3.62, "hydrostatic_bulk_modulus_GPa": 217}, "ground_state": {"method": "r²SCAN", "program": "dft", "energy_above_hull_meV_per_atom": 65, "band_gap_eV": 3.87, "magnetic_order": "none"}, "notes_on_the_results": {"notes": ["With 2% less and more volume (steps of 0.02 in ln V), and the shape and atoms relaxed, the pressure changes by +4.52 and −4.17 GPa, which is a bulk modulus of 217 GPa. Each 1% of volume changes a by 0.34% and c by 0.31%.", "The r²SCAN gap changes by +73 meV when squeezed and by −76 meV when stretched, so dE/d ln V is −3.73 eV and dE/dP is 17.2 meV per GPa.", "The least direct gap changes by +71 meV when squeezed and by −74 meV when stretched, so its dE/d ln V is −3.62 eV and its dE/dP is 16.7 meV per GPa."]}, "run_times": {"this_property": ["r²SCAN relaxation in a fixed cell, 5 runs (21 atoms, 325 k-points): from 10 s (3 steps) to 22 s (4 steps) on 16 vCPUs (AMD EPYC), summing to 72 s.", "r²SCAN single point with band energies, 3 runs (21 atoms, 72 k-points): from 20 s (bands at 38 k-points) to 26 s (bands at 46 k-points) on 4 vCPUs (AMD EPYC), summing to 71 s.", "Together these used 24 vCPU-minutes."]}}